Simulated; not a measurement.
{"formula": "K2Na3I5", "space_group": "C2/m", "property": "orbital make-up of the electronic states", "method": {"name": "r²SCAN+rVV10, with Löwdin's projections of the states", "program": "our DFT code", "known_error": "In our tests on 61 crystals, our DFT code and VASP agreed within 0.05 eV on a centre and 1 point on a share nine times in ten, but another choice of orbitals often changes a share by 10 to 60% of itself, and typically moves a centre by 0.1 eV, or by 0.3 for an early metal's d and 0.7 for a metal's p."}, "notes": ["Our DFT code projects the states on free atoms' orbitals, made orthogonal by Löwdin's method, and our own script averages over energy, so counts and shares are approximate.", "A shell's centre is the mean energy of the middle 80% of its filled states, over all its element's atoms, and its marks are the means around their 10% and 90% points. Its count includes its share of the bonds, so a formally empty shell has one too.", "Energies are from the valence-band top, and states are counted down to −17 eV. A shell may have gaps between its marks, so its centre is a mean and needn't be a level. Weight in a distant band can pull a mark far out, and the centre too.", "The shares of the highest filled and the lowest empty state are means over any states that are degenerate with them. Those within 0.3 eV can differ, since a flatter band nearby can outweigh that state.", "These states are calculated without spin–orbit coupling, which would split I 5p.", "The remaining notes are on the crystal's structure and ground state.", "The gap of a halide in r²SCAN+rVV10 is typically 25 to 35% too narrow, by our tests.", "With spin–orbit coupling a gap in r²SCAN+rVV10 is usually too narrow, so it needn't be nearer the real one than the gap without."], "caution": "Some of these results are doubtful; see the notes after them.", "values": {"filled_shells": {"K 3p": {"electrons_per_atom": 6.0, "centre_eV": -12.65, "lower_mark_eV": -12.7, "upper_mark_eV": -12.6}, "I 5p": {"electrons_per_atom": 5.7, "centre_eV": -0.95, "lower_mark_eV": -1.8, "upper_mark_eV": -0.2}}, "shares_within_0.3_eV_of_the_valence_band_top_percent": {"I 5p": 99, "the rest": 1}, "shares_within_0.3_eV_of_the_conduction_band_bottom_percent": {"I 5p": 3, "the rest": 97}, "shares_of_the_highest_filled_state_percent": {"I 5p": 99, "the rest": 1}, "shares_of_the_lowest_empty_state_percent": {"I 5p": 1, "the rest": 99}}, "structure": {"cell": {"a": 16.7, "b": 4.623, "c": 11.97, "beta": 125.36}, "sites": [["K", "4i", 0.1702, 0, 0.7667], ["Na", "2a", 0, 0, 0], ["Na", "4i", 0.387, 0, 0.6275], ["I", "2d", 0, 0.5, 0.5], ["I", "4i", 0.1972, 0, 0.3048], ["I", "4i", 0.4056, 0, 0.0817]], "relaxed_in": "r²SCAN+rVV10", "starting_structure": "a calculated one from the Alexandria database"}, "ground_state": {"method": "r²SCAN+rVV10", "program": "our DFT code", "energy_above_hull_meV_per_atom": 33, "magnetic_order": "none"}, "notes_on_the_results": {"notes": ["The highest energy at which K 3p holds most of the states is −12.60 eV, and the next band begins 1.20 eV above that.", "The rest of the states lies in shells that aren't named, such as most elements' outer s, or in no orbital, as between the atoms. At the conduction-band bottom it is so large that the named shells are a poor description. Most metals' empty p shells aren't projected on, so their neighbours' counts and shares take in part of that weight."]}, "run_times": {"this_property": ["Our DFT code, r²SCAN+rVV10 single point with density of states (10 atoms, 6×6×6 k-mesh, 13×13×13 k-mesh for the density of states): 2.9 min on 16 vCPUs (Intel Xeon)."]}}